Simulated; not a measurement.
{"formula": "K2SrCd2Se4", "space_group": "C2/m", "property": "effective masses", "method": {"name": "r²SCAN+rVV10 without spin–orbit coupling or phonons, as the bare bands' conductivity masses, averaged over each edge's carriers at 300 K", "program": "The DFT code and BoltzTraP2 26.3.1", "known_error": "In our tests against HSE06 with spin–orbit coupling, r²SCAN's mean masses were 8% off for the electrons of 12 semiconductors and 13% off for the holes of nine, which were mostly too light."}, "notes": ["A carrier's mass is the harmonic mean over directions.", "The distance to the next band is the least at one k-point, among the states within 0.1 eV of the edge.", "Coordinates of k are in the reciprocal axes of the conventional cell.", "The remaining notes are on the crystal's structure and ground state.", "The gap in r²SCAN+rVV10 is typically 20 to 30% too narrow, by our tests."], "values": {"electron_mass_mₑ": 0.25, "electron_masses_by_direction_mₑ": {"along b": 0.22, "at 17° from a": 0.26, "at 17° from the normal to the ab plane": 0.29}, "electron_density_of_states_mass_mₑ": 0.24, "effective_density_of_conduction_states_at_300_K_per_cm3": 3e+18, "conduction_bottom_at": "Γ", "distance_to_the_next_conduction_band_eV": 1.05, "hole_mass_mₑ": 0.99, "hole_masses_by_direction_mₑ": {"along c": 0.37, "along b": 3.1, "normal to the bc plane": 33}, "hole_density_of_states_mass_mₑ": 3.3, "effective_density_of_valence_states_at_300_K_per_cm3": 1.5e+20, "valence_top_at": "near k = (0.08, 0.11, 0.01)", "distance_to_the_next_valence_band_eV": 0.14}, "structure": {"cell": {"a": 16.409, "b": 4.331, "c": 8.041, "beta": 110.28}, "sites": [["K", "4i", 0.1214, 0, 0.5474], ["Sr", "2a", 0, 0, 0], ["Cd", "4i", 0.3281, 0, 0.0181], ["Se", "4i", 0.2106, 0, 0.1971], ["Se", "4i", 0.4814, 0, 0.254]], "relaxed_in": "r²SCAN+rVV10", "starting_structure": "a calculated one from the Alexandria database"}, "ground_state": {"method": "r²SCAN+rVV10", "program": "dft", "energy_above_hull_meV_per_atom": 18, "magnetic_order": "none"}, "run_times": {"this_property": ["r²SCAN+rVV10 single point with band energies, 6 runs (9 atoms, 36 k-points): from 4 s (bands at 133 k-points) to 13 s (bands at 268 k-points) on 16 vCPUs, summing to 55 s.", "r²SCAN+rVV10 single point with band energies (9 atoms, 36 k-points, bands at 1 k-point): 14 s on 4 vCPUs (Intel Xeon).", "BoltzTraP2, band interpolation and Boltzmann transport (9 atoms, 3 bands, 696 irreducible k-points): 24 s on 4 vCPUs (Intel Xeon).", "Together these used 17 vCPU-minutes."]}}